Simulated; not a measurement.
{"formula": "AlAs", "crystal": "AlAs", "space_group": "F-43m", "property": "how much a point defect lowers the lattice thermal conductivity", "of": {"defect": "Cl on As's site", "site": "4c (0.25, 0.25, 0.25)", "charge": 2, "unpaired_electrons": 0, "guest's_distance_from_that_site_in_r²SCAN_Å": 0.03, "masses_amu": {"Cl": 35.4, "As": 74.9}, "1e20_per_cm3_as_percent_of_the_atoms": 0.23}, "series": ["Defects on As's site in AlAs, at a charge of +2, as scatterers of heat", "Cl on As's site in AlAs, at each charge, as a scatterer of heat", "Cl on As's site in different crystals, at a charge of +2, as a scatterer of heat"], "method": {"programs": "VASP 6.6.1 for the forces, phono3py 4.13 for three-phonon scattering and the Boltzmann equation, FourPhonon 1.3 for four-phonon scattering, and our own scripts for the sum over the three lowest branches, isotope scattering (by Tamura's formula), relaxations, force constants and T-matrix", "steps": ["The defect's spin and starting structure were taken from a separate search of ours in VASP, among several structures. By that search's energies in r²SCAN, set against HSE06's band edges, this is its stable charge for Fermi levels from 0 to 1.49 eV above the valence-band top, in a gap of 2.09 eV.", "It was relaxed in r²SCAN in supercells of 64 and 216 sites, and from r²SCAN's structure in HSE06 and in PBEsol in 64, each at that method's own lattice constants, in a uniform background charge. Since one k-point can distort a defect in the small supercell, r²SCAN relaxed it there with 4 symmetric ones, and the force that one alone then leaves was taken out of the other two methods' relaxations. Its distances and stretching constants are given for the large supercell in r²SCAN, and for the small one in the other two.", "In each of those, force constants were calculated for the guest and its first neighbours, and for any far-moved or spin-bearing atoms and their neighbours, by moves of ±0.02 Å, with symmetry used for equivalent atoms. In r²SCAN's small supercell that was done for the nearest 17 atoms, out to about the second neighbours, and every method takes the outer ones' part from there. HSE06 and PBEsol take the change from the small supercell to the large one from r²SCAN. Further out, to about 11 Å, the change in the force constants comes from the defect's strain and the pure crystal's third-order constants.", "Each phonon's rate of scattering is the T-matrix's, which holds to all orders for one defect in an endless crystal (after Mingo and others, 2010). It's averaged over the defect's orientations, multiplied by the concentration, and added to the phonon's other rates. A rate that is given for a frequency is a weighted mean over the phonons within about 12% of it, each scaled to it as the fourth power (or within about 20% and as the square, for the pure crystal's). So near a sharp resonance it can be far from the rate at that very frequency. Mass and bonds interfere, so their separate parts don't add up to the whole. A resonance here is a frequency at which one scattering channel's phase shift rises through an odd multiple of π/2, where that channel scatters as strongly as it can. It may be sharp or very broad, and is counted only if the shift goes on by at least 0.1π before it falls back. The shifts are found with the crystal's spectrum smoothed over about 0.2% of its highest frequency, so a resonance that needs a sharper feature of that spectrum, such as a flat band's edge, isn't counted. In 200 tests on coarser grids of frequencies and wavevectors, 96% gave the same result within 3%. In the others the lowest resonance moved by up to 60%, or was found on only one grid.", "The pure crystal was relaxed in each method, at 0 K and with no thermal expansion. HSE06's was relaxed in r²SCAN with the hybrid's change in the forces and stress added, as found in a supercell of 64 atoms.", "Its harmonic force constants come from moving each atom by ±0.02 Å, in r²SCAN in a supercell of 216 atoms. HSE06's and PBEsol's are those, plus the method's own difference from r²SCAN in 64 atoms. Each supercell has one k-point, away from Γ, and a cutoff of 420 eV. The dipoles' long-range part has VASP's Born charges in PBEsol, and the electronic permittivity in r²SCAN from our DFT code. It's multiplied by 0.99 in HSE06 and 0.89 in PBEsol, as fitted to their distant force constants.", "Its third- and fourth-order constants were fitted to the forces in small, randomly shaken supercells, in r²SCAN and in PBEsol. HSE06 has no fit of its own. It takes r²SCAN's, with the third order multiplied by 1.01, the ratio of the two methods' cubic forces in one shaken supercell.", "The conductivity is the lattice's alone, with three-phonon, four-phonon and natural isotope scattering, and is a mean over directions unless one is named. Relaxation times were summed over a mesh of 29,791 wavevectors, except in the three lowest branches, which our own script summed over 6,000 distinct ones that crowd towards Γ. There the three- and four-phonon rates are interpolated, with the three-phonon ones near Γ calculated on meshes two and four times as fine. For longer waves than were calculated, both are taken to fall as the square of the frequency. What the full solution of the Boltzmann equation adds to the relaxation times' result was taken from a mesh of 9,261 wavevectors, and the tunnelling between branches was added."], "known_error": "This method missed our pass mark against measurements at 300 K. For 11 impurities that give few free carriers, r²SCAN's added thermal resistivity is typically off by a factor of 1.6, either way, where the mark was 1.5. The worst three are off by 2.5 to 3, and the conductivity itself typically by 22%. Of 21 pairs of their samples that differ clearly, 15 are in the right order. A twelfth impurity gave no result. It's much worse for dopants that give free carriers. For five in Si, 3C-SiC and GaN, the measured added resistivity is typically four times r²SCAN's, and can be far more, probably because the carriers' own scattering is left out. So these values aren't those of a crystal with that many free carriers. The change in the force constants is cut off beyond the nearest atoms, in every method alike. Against r²SCAN's own forces for a frozen sound wave, on ten dopants, that put the bonds' part of the scattering off by about 10% in the middle of the acoustic band, and by a typical factor of 1.5 (2.7 at worst) at the lowest frequencies tested, either way. Against published calculations of 12 defects, r²SCAN's added resistivity is within 40% for nine. For three shallow dopants it's about two to four times smaller than theirs, which we haven't explained."}, "results": {"r²SCAN": {"mean_conductivity_at_300_K_without_free_carriers_W_per_m_K": {"pure": 99.9, "1e17 per cm³": 98.2, "1e18 per cm³": 92.1, "1e19 per cm³": 68.1, "1e20 per cm³": 24.1, "1e21 per cm³": 3.8}, "defects_per_cm3_that_lower_it_by": {"a tenth": 1.5e+18, "half": 2.6e+19}, "with_1e20_defects_per_cm3": {"fall_at_300_K_percent": 76, "added_thermal_resistivity_at_300_K_m_K_per_kW": 32, "conductivity_at_300_K_with_part_of_the_scattering_W_per_m_K": {"the change of mass alone": 68.6, "the change of the bonds alone": 28.5}, "other_conductivities_W_per_m_K": {"at 200 K": {"pure": 173, "with_defects": 27.4}, "at 400 K": {"pure": 68.4, "with_defects": 21.2}, "at 600 K": {"pure": 39.9, "with_defects": 16.6}, "with boundaries that limit free paths to 20 nm, at 300 K": {"pure": 9.52, "with_defects": 7.1}, "with boundaries that limit free paths to 100 nm, at 300 K": {"pure": 27.6, "with_defects": 14.8}, "with boundaries that limit free paths to 1000 nm, at 300 K": {"pure": 68.7, "with_defects": 22.1}}, "below_which_half_of_the_heat_is_carried_by_relaxation_times_at_300_K": {"frequency_THz": {"pure": 2.5}, "free_path_nm": {"pure": 350}}, "mean_scattering_rates_of_phonons_at_300_K_per_ns": {"0.5 THz": {"by_the_defects": 32, "by_their_mass_alone": 0.0043, "by_their_bonds_alone": 12, "in_the_pure_crystal": 1.0}, "1 THz": {"by_the_defects": 16, "by_their_mass_alone": 0.072, "by_their_bonds_alone": 17, "in_the_pure_crystal": 3.3}, "1.5 THz": {"by_the_defects": 150, "by_their_mass_alone": 0.4, "by_their_bonds_alone": 22, "in_the_pure_crystal": 4.8}, "2 THz": {"by_the_defects": 17, "by_their_mass_alone": 1.5, "by_their_bonds_alone": 10, "in_the_pure_crystal": 7.1}, "3 THz": {"by_the_defects": 38, "by_their_mass_alone": 13, "by_their_bonds_alone": 36, "in_the_pure_crystal": 18}, "4 THz": {"by_the_defects": 77, "by_their_mass_alone": 34, "by_their_bonds_alone": 33, "in_the_pure_crystal": 54}}}, "lowest_resonance": {"frequency_THz": 0.18}, "the_guest's_neighbours": [{"to": "1 Al", "distance_Å": 2.65, "stretching_constant_eV_per_Å2": -0.7}, {"to": "2 Al", "distance_Å": 2.73, "stretching_constant_eV_per_Å2": -1.0}, {"to": "1 Al", "distance_Å": 2.75, "stretching_constant_eV_per_Å2": -1.0}], "As's_neighbours_in_the_pure_crystal": [{"to": "4 Al", "distance_Å": 2.46, "stretching_constant_eV_per_Å2": 5.8}], "principal_stiffnesses_against_moving_that_atom_alone_eV_per_Å2": {"Cl": [1.6, 1.6, 1.8], "As in the pure crystal": [11.1, 11.1, 11.1]}}, "HSE06": {"no_result": "Set in the endless crystal, the defect's force constants in HSE06 leave one distortion unstable, though the supercell showed no clear instability. So it lies too near an instability for harmonic scattering rates."}}, "agreement": "Fewer than two methods gave a result, so there's nothing to compare.", "structure": {"host": {"cell_in_Å": {"r²SCAN": {"a": 5.677}, "HSE06": {"a": 5.676}, "PBEsol": {"a": 5.682}}, "sites_in_r²SCAN": [["Al", "4a", 0.0, 0.0, 0.0], ["As", "4c", 0.25, 0.25, 0.25]], "starting_structure": "a measured one from the Crystallography Open Database"}, "the_guest's_place_in_r²SCAN_as_fractions_of_the_cell": [0.254, 0.252, 0.246], "nearby_atoms_in_r²SCAN_in_Å_from_the_guest_with_x_along_a_and_y_in_the_plane_of_a_and_b": [["Cl", 0.0, 0.0, 0.0], ["Al", 1.53, 1.54, -1.53], ["Al", 1.56, -1.59, 1.59], ["Al", -1.59, -1.59, -1.56], ["Al", -1.6, 1.57, 1.6], ["As", 2.82, -0.04, -2.82], ["As", 2.82, 2.83, 0.05], ["As", -0.05, 2.83, -2.82], ["As", 2.83, -2.86, -0.01], ["As", 0.01, -2.86, -2.83], ["As", -2.87, 0.02, -2.83], ["As", 2.83, 0.02, 2.87], ["As", -2.87, 2.83, -0.01], ["As", 0.01, 2.83, 2.87], ["As", -2.87, -2.86, 0.05], ["As", -0.05, -2.86, 2.86], ["As", -2.87, -0.04, 2.87]]}, "notes": {"on all the methods": ["These values are for this defect alone, spread at random, with no clusters or precipitates. The higher concentrations may be far more than the crystal can dissolve.", "A charged defect comes with free carriers or with other defects that balance its charge, and their own scattering is left out, as is any heat that carriers conduct. For a shallow dopant, the free carriers can scatter more than the dopant does.", "The charge's pull on the ions is included only within the supercell. In 16 tests in r²SCAN, carrying it on to 11 Å by Coulomb's law typically raised the added resistivity by about 10% (from −4 to +21%), so it's probably a little low here, unless other charges screen that pull. The rates at the lowest frequencies typically rose by half, and at most nearly threefold, while some others fell. In 56 more tests it moved the lowest resonance by over 10% in about a tenth, and at most by a factor of two.", "Spin–orbit coupling is left out.", "In r²SCAN, the added resistivity at 1e20 per cm³ changes by 0.17% without the finest mesh of wavevectors, by relaxation times, and by 6.2% if the second neighbours' own force constants come from the strain alone.", "The pure crystal's own force constants and scattering rates were calculated once beforehand, in 100 core-hours, which the runs below leave out.", "VASP prints its BRMIX warning once in a charged cell's first, rough run, since that starts from neutral atoms' density. That one is harmless."], "on r²SCAN": ["An atom beside the defect is held so loosely that it would move by 1.40 Å (root mean square) along its softest direction at 300 K, against 0.09 Å in the pure crystal. Harmonic force constants describe that poorly, so these values are rough."]}, "run_times": ["r²SCAN relaxation in VASP, 2 runs (64 to 216 atoms): 720 to 851 s each on 32 vCPUs (AMD EPYC).", "r²SCAN relaxation in VASP (64 atoms): 49 s on 16 vCPUs (Intel Xeon).", "r²SCAN force constants in VASP, 2 runs (64 atoms): 1,527 to 2,609 s each on 16 vCPUs (AMD EPYC).", "the change in the force constants, and the supercell's stability, 7 runs: 1 to 4 s each on 4 vCPUs (AMD EPYC).", "r²SCAN force constants in VASP, 5 runs (216 atoms): 954 to 2,015 s each on 32 vCPUs (AMD EPYC, Intel Xeon).", "the T-matrix, and the Boltzmann equation in phono3py, 2 runs: 300 to 461 s each on 16 vCPUs (AMD EPYC, Intel Xeon).", "the scattering's phase shifts, for any resonances, 2 runs: 69 to 90 s each on 16 vCPUs (AMD EPYC, Intel Xeon).", "HSE06 relaxation in VASP (64 atoms): 307 s on 16 vCPUs (Intel Xeon).", "HSE06 force constants in VASP (64 atoms): 1,377 s on 16 vCPUs (Intel Xeon).", "the T-matrix, and the Boltzmann equation in phono3py, with no result: 27 s on 16 vCPUs (AMD EPYC).", "PBEsol relaxation in VASP (64 atoms): 64 s on 16 vCPUs (Intel Xeon).", "PBEsol force constants in VASP, 2 runs (64 atoms): 130 to 220 s each on 16 vCPUs (AMD EPYC, Intel Xeon)."]}